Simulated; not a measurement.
{"subject": "Diffusion of one Cu adatom on Mo(110) with Pt in a quarter of its top layer", "series": ["Adatoms on Mo(110) with Pt in a quarter of its top layer, in which the adatom changes", "Cu adatoms on Mo(110), with a solute in a quarter of its top layer, in which the solute changes"], "substrate": "The cell has Mo₆₀Pt₄ and one adatom, in 10.89 × 10.89 Å at 109°, and is 22.2 Å high. It was cut from the bcc crystal (a = 3.143 Å in r²SCAN+rVV10), with close-packed rows along x, and its lowest 32 atoms are held. The added element's arrangement is a chosen model, p(2×2), and wasn't compared with others, such as mixed, clustered or misfitted ones. The clean slab was relaxed in each semilocal method, also from one random shake, which found nothing lower by over 0.02 eV. No other reconstruction was tried, whatever the real face does.", "method": {"r²SCAN+rVV10": "Plane-wave PAW in the DFT code, with a cutoff of 570 eV (the middle of a smooth one), 3 × 3 k-points centred on Γ, Gaussian smearing of 0.15 eV extrapolated to zero, and a dipole correction. Sites and saddles were run without spin, unless a test of each found a lower magnetic state. Each site and saddle is converged to 0.03 eV/Å on DFT's own forces, and each saddle's DFT curvature along its path is negative or nearly zero, unless a doubt says otherwise. Forces had an SCF tolerance of 1e-6 eV an atom, which is looser than the default. Each energy had the default, and the program's search for lower electronic states.", "PBEsol": "Converged in the same way at its own lattice constant (-0.4%), with a cutoff of 420 eV. r²SCAN+rVV10's points didn't give its barriers, so it had a search of its own, from those paths.", "RPBE": "Converged in the same way at its own lattice constant (+1.0%), with a cutoff of 420 eV. r²SCAN+rVV10's points didn't give its barriers, so it had a search of its own, from those paths.", "search": "The learned potential PET-MAD-S v1.6.0 and then PET-OMat-S v1.0.0, corrected to this case's 32 r²SCAN+rVV10 points, proposed the structures. From 14 unlike places it found 2 sites and traced 4 paths between sites, and 5 exchanges with one surface atom, of which DFT followed the lowest if it came within about 0.6 eV of the hops. Every energy here is DFT's, but which sites a saddle joins, and the stability of each point in other directions, rest on that corrected potential.", "left_out": "The energies have no zero-point or thermal part, and no spin–orbit coupling. The cell is neutral, and the surface has no defects but those named."}, "known_errors": ["No measurement on a strained, capped, alloyed or partly covered metal was compared. Against 87 measured barriers on flat faces, mostly of metals, r²SCAN+rVV10's median error is 26% (0.08 eV), more often too high than too low, which misses our mark of 20%. Between cases that share an adatom or a substrate and differ by over 0.1 eV, it has the right order in 169 of 186 pairs, with a mean error of 47% of the mean difference. The measurements have errors too, and those of different laboratories sometimes differ severalfold. On the 67 that all three have, the median errors are 25% in r²SCAN+rVV10, 26% in PBEsol and 19% in RPBE.", "Against 26 measured adsorption energies of metal atoms, nearly all on metals, r²SCAN+rVV10's median error is 26% (0.53 eV; always guessing the measured median gives 15%), and it binds too strongly in 21. That misses our mark of 10%.", "A harder search from other starts, begun on another potential, was made for 24 random cases of this sort. It changed none of 31 barriers by over 0.03 eV, and 2 more had a value in only one of the searches. Rearranged structures are only met by chance, and it met one over 0.1 eV below the usual search's lowest in 1 of those cases. In one its lowest site was 1.6 eV (20%) higher.", "In 15 random cases on flat metals, two more layers with a finer k-mesh and more vacuum changed barriers by a mean of 0.01 eV (2% of their mean size) and at most 0.03 eV, and adsorption energies by a mean of 0.04 eV (1% or less of their mean size) and at most 0.14 eV. In 1 case the larger cell gave no barrier. In one more the two cells' lowest sites were unlike structures, 2.8 eV apart.", "In 11 random cases on flat metals, a wider cell changed barriers by a mean of 0.01 eV (3% of their mean size) and at most 0.07 eV, and adsorption energies by a mean of 0.04 eV (1% of their mean size) and at most 0.11 eV. In one more the two cells' lowest sites were unlike structures, 1.1 eV apart."], "meanings": "An adsorption energy is from the clean slab and the free atom, and is negative where the atom binds. A barrier for hopping is the highest saddle on the lowest route that was found from the adatom's lowest site to a copy of it, less that site's energy. A structure counts as rearranged, and not as a site, if an atom of the slab has left its place, or if the adatom lies over 2 Å below where it would touch the slab from above (by covalent radii). In an exchange the adatom takes a surface atom's place, and that atom becomes the adatom. Its barrier also counts from the lowest site.", "energies_eV": {"barrier for hopping, in the easiest direction": {"r²SCAN+rVV10": 0.419, "PBEsol": 0.443, "RPBE": 0.365}, "barrier for exchange with a surface atom": {"r²SCAN+rVV10": 0.863, "PBEsol": 0.874, "RPBE": 0.639}, "adsorption energy": {"r²SCAN+rVV10": -3.764, "PBEsol": -3.746, "RPBE": -2.899}}, "agreement_between_methods": ["The barrier for hopping spans 0.078 eV among these 3 methods, or 19% of their mean size.", "The adsorption energy spans 0.865 eV among these 3 methods, or 25% of their mean size.", "Of the easiest hop and exchange, the easiest hop is lower in r²SCAN+rVV10, PBEsol and RPBE.", "They agree on the sign of each energy that more than one of them gives."], "rates_per_second": {"about": "At 25, 100, 250 and 400 °C, for crossing one copy of that saddle from the site that its barrier counts from, by transition-state theory with no tunnelling or recrossing. Every method takes r²SCAN+rVV10's prefactors, which treat the adatom alone, on a held slab, as a quantum harmonic oscillator. The prefactors haven't been checked against measurements, and an error of 0.1 eV in a barrier changes a rate 49-fold at 25 °C and 5.6-fold at 400 °C.", "hopping, in the easiest direction": {"prefactor": "2.7e12, 2.7e12, 2.7e12, 2.7e12 (from vibrations of 2.2, 4.1 and 5.2 THz at the site, and 3.2 and 5.5 THz across the saddle)", "r²SCAN+rVV10": "2.2e5, 5.9e6, 2.5e8, 2.0e9", "PBEsol": "8.8e4, 2.8e6, 1.5e8, 1.3e9", "RPBE": "1.8e6, 3.2e7, 8.2e8, 5.0e9", "fastest_over_slowest": "21, 11, 5.6, 3.8"}, "exchange with a surface atom": {"prefactor": "2.7e12, 2.7e12, 2.7e12, 2.7e12 (assumed to be that for hopping in the easiest direction, so these rates may be tenfold off or more)", "r²SCAN+rVV10": "7.0e-3, 6.0e0, 1.3e4, 9.3e5", "PBEsol": "4.6e-3, 4.2e0, 1.0e4, 7.7e5", "RPBE": "4.3e1, 6.3e3, 1.9e6, 4.4e7", "fastest_over_slowest": "9.4e3, 1.5e3, 1.8e2, 57"}}, "routes_in_r²SCAN+rVV10": {"barrier for hopping, in the easiest direction": "Routes of this height span the whole plane. On the corrected potential one of them has 2 moves, of 2.8 and 2.7 Å, and advances by (1.8, -5.1) Å.", "barrier for exchange with a surface atom": "On the corrected potential the Pt atom that is pushed out ends 3.0 Å from where the adatom was."}, "sites_and_saddles_in_r²SCAN+rVV10": {"lowest site": {"place": "a long bridge (the lattice's own site)", "nearest_neighbours_A": "1 Pt at 2.48, 1 Mo at 2.50, 2 Mo at 2.75", "height_over_the_clean_slab's_outermost_atom_A": 1.74, "most_displaced_atom_of_the_slab": "Pt, by 0.26 Å", "adatom's_Bader_charge_e": -0.13, "adatom's_Hirshfeld_moment_muB": 0.0, "change_in_the_work_function_eV": -0.12, "atoms_around_the_adatom_A": "Cu 0.00 0.00 0.00; Pt 1.03 1.46 -1.71; Mo -1.00 -1.42 -1.80; Mo -1.80 1.17 -1.72; Mo 1.70 -1.31 -1.71; Mo -0.05 -0.07 -3.88"}, "saddle of the hop": {"energy_over_the_lowest_site_eV": 0.419, "place": "a short bridge", "nearest_neighbours_A": "1 Mo at 2.46, 1 Mo at 2.51", "height_over_the_clean_slab's_outermost_atom_A": 1.97, "most_displaced_atom_of_the_slab": "Mo, by 0.11 Å", "adatom's_Bader_charge_e": -0.19, "adatom's_Hirshfeld_moment_muB": 0.0, "change_in_the_work_function_eV": -0.21, "adatom's_rough_share_of_the_motion_along_the_path": 0.98, "atoms_around_the_adatom_A": "Cu 0.00 0.00 0.00; Mo 0.45 -1.28 -2.05; Mo -0.54 1.48 -1.96; Mo -2.28 -1.15 -1.92; Pt 2.17 1.36 -1.94; Mo 3.13 -1.17 -1.94; Pt -3.26 1.35 -1.98"}, "saddle of the exchange": {"energy_over_the_lowest_site_eV": 0.863, "nearest_neighbours_A": "1 Pt at 2.41, 1 Mo at 2.52, 2 Mo at 2.61", "height_over_the_clean_slab's_outermost_atom_A": 1.45, "most_displaced_atom_of_the_slab": "Pt, by 1.79 Å, with its neighbours 1 Cu at 2.41, 2 Mo at 2.57, 1 Mo at 2.60 Å", "adatom's_Bader_charge_e": -0.21, "adatom's_Hirshfeld_moment_muB": 0.0, "change_in_the_work_function_eV": 0.12, "adatom's_rough_share_of_the_motion_along_the_path": 0.43, "atoms_around_the_adatom_A": "Cu 0.00 0.00 0.00; Pt 1.39 1.96 -0.08; Mo -1.17 -1.65 -1.51; Mo -1.92 0.97 -1.47; Mo 1.56 -1.49 -1.47; Mo -0.19 -0.27 -3.60; Mo -0.14 3.49 -1.48; Mo 3.34 1.03 -1.48"}, "end of the exchange": {"nearest_neighbours_A": "1 Pt at 2.48, 1 Mo at 2.52, 2 Mo at 2.64, 2 Mo at 2.75, 1 Mo at 2.84, 1 Mo at 2.88, 1 Mo at 2.97, 1 Mo at 2.98", "height_over_the_clean_slab's_outermost_atom_A": -0.05, "most_displaced_atom_of_the_slab": "Pt, by 2.24 Å, with its neighbours 1 Cu at 2.48, 1 Mo at 2.51, 2 Mo at 2.66 Å", "place": "in the place of the atom that it pushed out", "adatom's_Bader_charge_e": -0.29, "adatom's_Hirshfeld_moment_muB": 0.0, "change_in_the_work_function_eV": -0.04, "atoms_around_the_adatom_A": "Cu 0.00 0.00 0.00; Pt 1.04 1.47 1.70; Mo -0.76 -1.08 -2.14; Mo 1.04 -2.42 0.01; Mo -2.63 0.17 0.01; Mo -0.70 2.66 0.08; Mo 2.74 0.22 0.08; Mo 1.10 1.56 -2.10; Mo -1.66 -2.35 -0.03; Mo -1.58 1.47 -2.04; Mo 1.92 -1.01 -2.04; Mo 2.12 3.00 0.04"}, "other site 1": {"energy_over_the_lowest_site_eV": 0.134, "place": "a long bridge (the lattice's own site)", "nearest_neighbours_A": "2 Mo at 2.48, 1 Pt at 2.67, 1 Mo at 2.87", "height_over_the_clean_slab's_outermost_atom_A": 1.73, "most_displaced_atom_of_the_slab": "Mo, by 0.19 Å", "adatom's_Bader_charge_e": -0.18, "adatom's_Hirshfeld_moment_muB": 0.0, "change_in_the_work_function_eV": -0.09, "atoms_around_the_adatom_A": "Cu 0.00 0.00 0.00; Mo 1.07 1.40 -1.75; Mo -0.96 -1.47 -1.75; Pt -1.71 1.21 -1.66; Mo 1.87 -1.32 -1.74; Mo 0.00 0.00 -3.80"}}, "in_the_other_searches": {"PBEsol": {"lowest site": {"place": "a long bridge (the lattice's own site)", "nearest_neighbours_A": "1 Pt at 2.48, 1 Mo at 2.49, 2 Mo at 2.72", "size_of_the_adatom's_moment_muB": 0.0}, "saddle of the easiest hop": {"place": "a short bridge", "nearest_neighbours_A": "1 Pt at 2.44, 1 Mo at 2.45", "size_of_the_adatom's_moment_muB": 0.0}}, "RPBE": {"lowest site": {"place": "a long bridge (the lattice's own site)", "nearest_neighbours_A": "1 Pt at 2.54, 1 Mo at 2.57, 2 Mo at 2.80", "size_of_the_adatom's_moment_muB": 0.0}, "saddle of the easiest hop": {"place": "a short bridge", "nearest_neighbours_A": "1 Pt at 2.50, 1 Mo at 2.53", "size_of_the_adatom's_moment_muB": 0.0}}}, "clean_surface": {"work_function_eV": {"r²SCAN+rVV10": 4.71, "PBEsol": 4.7, "RPBE": 4.45}, "top_layer's_d_band_centre_from_the_Fermi_level_eV": {"r²SCAN+rVV10": {"Mo": -0.28, "Pt": -3.03}}}, "free_atom": {"moment_muB": {"r²SCAN+rVV10": 1.0, "PBEsol": 1.0, "RPBE": 1.0}}, "run_times": ["r²SCAN+rVV10 relaxation of a bulk metal in the DFT code (1 atoms): 9 s on 8 vCPUs (AMD EPYC).", "r²SCAN+rVV10 relaxation of a clean slab (64 atoms): 597 s on 16 vCPUs (AMD EPYC).", "search for sites and paths on the learned potential PET-MAD-S v1.6.0 (65 atoms): 606 s on 8 vCPUs (Intel Xeon).", "r²SCAN+rVV10 single points that steer the search in the DFT code, 5 runs (65 atoms): 83 to 629 s each on 16 vCPUs (AMD EPYC, AMD EPYC 9755, Intel Xeon 6975P-C).", "search for sites and paths on the learned potential PET-OMat-S v1.0.0, corrected to the DFT points so far, 10 runs (65 atoms): 131 to 445 s each on 8 vCPUs (AMD EPYC, Intel Xeon).", "r²SCAN+rVV10 points that settle a minimum, and its search for lower states, in the DFT code, 3 runs (65 atoms): 797 to 2,101 s each on 16 vCPUs (Intel Xeon).", "r²SCAN+rVV10 points that settle a saddle, and its search for lower states, in the DFT code, 3 runs (65 atoms): 895 to 1,525 s each on 16 vCPUs (AMD EPYC, Intel Xeon, Intel Xeon 6975P-C).", "r²SCAN+rVV10 single point of a clean slab, with the search for lower states, in the DFT code (64 atoms): 1,180 s on 16 vCPUs (Intel Xeon).", "r²SCAN+rVV10 states of a free atom in the DFT code (1 atoms): 40 s on 8 vCPUs (AMD EPYC).", "r²SCAN+rVV10 single points for the adatom's vibrations in the DFT code, 2 runs (65 atoms): 315 to 407 s each on 16 vCPUs (AMD EPYC, Intel Xeon).", "PBEsol relaxation of a bulk metal in the DFT code (1 atoms): 7 s on 8 vCPUs (AMD EPYC).", "PBEsol relaxation of a clean slab, 2 runs (64 atoms): 24 to 488 s each on 16 vCPUs (AMD EPYC, Intel Xeon).", "PBEsol single point of a clean slab, with the search for lower states, in the DFT code (64 atoms): 375 s on 16 vCPUs (Intel Xeon).", "PBEsol states of a free atom in the DFT code (1 atoms): 11 s on 8 vCPUs (AMD EPYC).", "PBEsol points that settle a minimum, and its search for lower states, in the DFT code, 3 runs (65 atoms): 178 to 563 s each on 16 vCPUs (AMD EPYC, Intel Xeon).", "PBEsol points that settle a saddle, and its search for lower states, in the DFT code, 3 runs (65 atoms): 434 to 858 s each on 16 vCPUs (AMD EPYC, Intel Xeon).", "PBEsol single points that steer the search in the DFT code, 2 runs (65 atoms): 324 to 326 s each on 16 vCPUs (AMD EPYC 9755, Intel Xeon).", "RPBE relaxation of a bulk metal in the DFT code (1 atoms): 7 s on 8 vCPUs (AMD EPYC).", "RPBE relaxation of a clean slab, 2 runs (64 atoms): 70 to 311 s each on 16 vCPUs (AMD EPYC, Intel Xeon).", "RPBE single point of a clean slab, with the search for lower states, in the DFT code (64 atoms): 528 s on 16 vCPUs (Intel Xeon).", "RPBE states of a free atom in the DFT code (1 atoms): 11 s on 8 vCPUs (AMD EPYC).", "RPBE points that settle a minimum, and its search for lower states, in the DFT code, 3 runs (65 atoms): 324 to 754 s each on 16 vCPUs (AMD EPYC, Intel Xeon, Intel Xeon 6975P-C).", "RPBE points that settle a saddle, and its search for lower states, in the DFT code, 3 runs (65 atoms): 328 to 472 s each on 16 vCPUs (Intel Xeon).", "RPBE single points that steer the search in the DFT code, 3 runs (65 atoms): 49 to 321 s each on 16 vCPUs (AMD EPYC, Intel Xeon)."]}